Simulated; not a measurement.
{"formula": "Ba2InOsO6", "space_group": "Fm-3m", "property": "orbital make-up of the electronic states", "method": {"name": "r²SCAN, with Löwdin's projections of the states", "program": "our DFT code", "known_error": "In our tests on 61 crystals, our DFT code and VASP agreed within 0.05 eV on a centre and 1 point on a share nine times in ten, but another choice of orbitals often changes a share by 10 to 60% of itself, and typically moves a centre by 0.1 eV, or by 0.3 for an early metal's d and 0.7 for a metal's p."}, "notes": ["Our DFT code projects the states on free atoms' orbitals, made orthogonal by Löwdin's method, and our own script averages over energy, so counts and shares are approximate.", "A shell's centre is the mean energy of the middle 80% of its filled states, over all its element's atoms, and its marks are the means around their 10% and 90% points. Its count includes its share of the bonds, so a formally empty shell has one too.", "What a shell has below the lowest energy that is counted, as in the 2s bands of N, O and F, is left out, so its count can be short.", "Energies are from the valence-band top, and states are counted down to −12 eV, or −17 for Ba 5p and In 5s. A shell may have gaps between its marks, so its centre is a mean and needn't be a level. Weight in a distant band can pull a mark far out, and the centre too.", "The shares of the highest filled and the lowest empty state are means over any states that are degenerate with them. Those within 0.3 eV can differ, since a flatter band nearby can outweigh that state.", "The rest of the states lies in shells that aren't named, such as most elements' outer s, or in no orbital, as between the atoms. Most metals' empty p shells aren't projected on, so their neighbours' counts and shares take in part of that weight.", "The empty d shell of Ba is projected on for the shares, and not for the counts.", "The d shell of Ba is wide enough to take in part of the neighbours' states, so its weight in the filled states can be too high.", "These states are calculated without spin–orbit coupling, which would split Ba 5p, In 5p and Os 5d.", "The remaining notes are on the crystal's structure and ground state.", "The magnetic orders were compared without spin–orbit coupling, which is strong on Os, and can change which is lowest.", "r²SCAN can choose the wrong magnetic order, or give one to a crystal that really has none."], "caution": "The crystal's structure or ground state is in some doubt; see the notes after the results.", "structure": {"cell": {"a": 8.237}, "sites": [["Ba", "8c", 0.25, 0.25, 0.25], ["In", "4a", 0, 0, 0], ["Os", "4b", 0.5, 0.5, 0.5], ["O", "24e", 0.2608, 0, 0]], "relaxed_in": "r²SCAN", "starting_structure": "a calculated one from the Materials Cloud three-dimensional crystals database, as copied in the data set Massive Atomic Diversity"}, "values": {"filled_shells": {"Ba 5p": {"electrons_per_atom": 5.9, "centre_eV": -11.87, "lower_mark_eV": -12.1, "upper_mark_eV": -10.7}, "In 5s": {"electrons_per_atom": 0.5, "centre_eV": -7.42, "lower_mark_eV": -8.1, "upper_mark_eV": -4.8}, "In 5p": {"electrons_per_atom": 0.7, "centre_eV": -5.26, "lower_mark_eV": -8.2, "upper_mark_eV": -2.4}, "Os 5d": {"electrons_per_atom": 5.2, "centre_eV": -4.46, "lower_mark_eV": -6.8, "upper_mark_eV": -0.4}, "O 2p": {"electrons_per_atom": 5.1, "centre_eV": -3.47, "lower_mark_eV": -6.4, "upper_mark_eV": -1.7}}, "shares_within_0.3_eV_of_the_valence_band_top_percent": {"O 2p": 49, "Os 5d": 45, "Ba 5d": 3, "the rest": 2}, "shares_within_0.3_eV_of_the_conduction_band_bottom_percent": {"Os 5d": 64, "O 2p": 27, "Ba 5d": 5, "In 5p": 1, "the rest": 3}, "shares_of_the_highest_filled_state_percent": {"O 2p": 51, "Os 5d": 45, "Ba 5d": 2, "the rest": 1}, "shares_of_the_lowest_empty_state_percent": {"Os 5d": 66, "O 2p": 23, "Ba 5d": 7, "the rest": 4}}, "ground_state": {"method": "r²SCAN", "program": "our DFT code", "energy_above_hull_meV_per_atom": 0, "magnetic_order": "antiferromagnetic"}, "notes_on_the_results": {"notes": ["The highest energy at which Ba 5p holds most of the states is −11.59 eV, and the next band begins 3.30 eV above that.", "The remaining notes are on the crystal's structure and ground state.", "Without a U, the gap in r²SCAN of a compound with moments on an open d shell can be several times too narrow."]}, "run_times": {"this_property": ["Our DFT code, r²SCAN single point with density of states, 2 runs (20 atoms, 75 k-points, 700-point k-mesh for the density of states, spin-polarised): 34 to 36 s each on 16 vCPUs (AMD EPYC).", "Of these, the runs added for the analysis of the shells (methods run: r²SCAN) used 9.1 vCPU-minutes.", "Of these, the runs added for the analysis of the band edges (methods run: r²SCAN) used 9.6 vCPU-minutes.", "A calculation may also rest on runs that weren't added for it."]}}